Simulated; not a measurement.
{"formula": "PdTi6S12", "space_group": "C2/m", "property": "optical response and colour of a metal", "method": {"name": "r²SCAN", "program": "dft", "known_error": "In our tests on 21 metals, its reflectance near 633 nm missed the measured one by 4 percentage points in the median, but by 19 to 28 in copper, TiN and AuAl₂, and in an earlier test by 38 in VN."}, "notes": ["The spectrum is that of independent particles, without local fields or spin–orbit coupling. The free electrons' damping isn't calculated, but taken as 0.1 eV. The transitions between bands are smeared by 0.1 eV, and their lifetimes, which would smooth peaks and dips, are left out.", "A reflectance is a flat surface's at normal incidence, and the colour is that of its mirror reflection in daylight. They and ε are means over polarisations. The film is free-standing and has that mean ε, and the sunlight is AM1.5G. The sphere is far smaller than the wavelength, and a value for a range is a mean over photon energy. The dip is the lowest clear local minimum from 390 to 750 nm, and its place is only rough.", "The lowest plasmon is taken as the first energy at which ε₁ rises through zero with an ε₂ under 2, or under 5 if that zero is sharp. The strongest peak of energy loss can lie far higher. Over 8 eV ε₁ often grazes zero, so the plasmon can be many eV wide, and another zero could have counted. Its energy hasn't been tested against measurement."], "structure": {"cell": {"a": 13.148, "b": 10.256, "c": 5.943, "beta": 116.14}, "sites": [["Pd", "2a", 0, 0, 0], ["Ti", "4i", 0.258, 0, 0.2578], ["Ti", "8j", 0.2495, 0.1661, 0.7467], ["S", "4i", 0.1309, 0, 0.4665], ["S", "4i", 0.3703, 0, 0.0315], ["S", "8j", 0.1291, 0.3324, 0.4643], ["S", "8j", 0.1317, 0.167, 0.9666]], "relaxed_in": "r²SCAN", "starting_structure": "a guess, made by putting other elements into another crystal's structure, and relaxing or resizing it with learned potentials"}, "values": {"unscreened_plasma_energy_of_free_electrons_eV": 1.48, "least_unscreened_plasma_energy_over_polarisations_eV": 1.16, "polarisation_of_plasmon_and_onset": "in the direction in which the crystal conducts best", "lowest_plasmon_eV": 20.71, "interband_onset_eV": null, "reflectance_percent": {"450 nm": 31, "550 nm": 39, "633 nm": 41, "650 nm": 41}, "permittivity_at_633_nm": {"ε1": 6.7, "ε2": 14}, "dip_in_reflectance": {"wavelength_nm": 420, "reflectance_percent": 28}, "interband_ε2": {"0.5 eV": 20, "0.75 eV": 18, "1 eV": 14, "1.25 eV": 11, "1.5 eV": 11, "2 eV": 13, "3 eV": 6.2, "5 eV": 8.9}, "colour_CIELAB": {"L*": 69, "a*": -1, "b*": 9, "C*": 9}, "sunlight_absorbed_by_an_opaque_piece_percent": 61, "daylight_through_a_10_nm_film_percent": 36, "width_of_hyperbolic_range_eV": 0.0, "absorption_of_a_small_sphere_in_water_um2_per_um3": {"400 to 700 nm": 16, "700 to 1350 nm": 6.1}, "mean_interband_ε2_from_800_to_2500_nm": 14}, "ground_state": {"method": "r²SCAN", "program": "dft", "energy_above_hull_meV_per_atom": 2, "magnetic_order": "none"}, "notes_on_the_results": {"notes": ["The free electrons' plasma energy is 1.48 eV (1.7 at 9° from a, 1.6 along b and 1.2 nearly perpendicular to the ab plane). The plasmon is given for light polarised in the direction in which the crystal conducts best. That polarisation's ε₁ first rises through zero at 0.41 eV, but with an ε₂ of 23 that is too damped to count as a plasmon. The lowest zero that is sharp, or has little loss, is the plasmon at 20.71 eV.", "Up to 8 eV, the mean ε₂ of the transitions between bands has local peaks of 14 at 2.0 eV and 10 at 4.4 eV. For light polarised in the direction in which the crystal conducts best, the ε₂ of the transitions between bands is already over 1 at 0.3 eV, the lowest energy that is looked at, so no onset is given. A clear window, in which it stays under 1 just above the plasmon, is looked for only where the plasmon lies under 5 eV.", "At 633 nm, by axis, ε is 4.4 + 8.3i nearly perpendicular to the bc plane, 7.4 + 16i along b and 8.3 + 16i at 3° from c. Depending on the polarisation, the reflectance runs from 33 to 45%, a contrast of 13 points by the unrounded values.", "Between 0.5 and 5 eV, a small sphere of it in water absorbs with its most prominent peak at 2.74 eV, where its cross-section for each volume is 23 μm² per μm³ and ε is 0.72 + 7.9i for the polarisation that absorbs most. By 5 eV that cross-section has risen further, to 52. The sphere's plasmon needs ε₁ near −3.5 and a small ε₂.", "From 4.53 eV to 5.85 eV, ε₁ is negative for one polarisation and positive for another, and that is the widest of several such stretches. But to count as hyperbolic it has to be larger in size than ε₂ in both, and no such range is 0.05 eV wide. Within that stretch it comes nearest at 5.44 eV, where ε is −1.5 + 7.0i at 4° from c and 0.76 + 7.0i nearly perpendicular to the bc plane."]}, "run_times": {"this_property": ["r²SCAN single point with independent-particle optics (19 atoms, 180 k-points, 90-point k-mesh for the optics, 221 bands, k·p interpolation between the k-points): 57 s on 16 vCPUs (AMD EPYC)."]}}